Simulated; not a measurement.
{"formula": "KBiP2Se6", "space_group": "P2_1", "property": "Pockels effect", "method": {"name": "r²SCAN perturbation theory for χ⁽²⁾, the Raman tensors and the Born charges, and r²SCAN+rVV10 finite displacements for the vibrations at Γ, in a clamped cell at 0 K and at low optical frequency", "program": "The DFT code, with our own scripts for combining those by Veithen, Gonze and Ghosez's formula", "known_error": "In our tests on ten bulk crystals with gaps over 1.5 eV in r²SCAN, a main entry was typically 16% from the measured one and 0.6 to 1.3 times it, but three or four times off against films of AlN and GaN, and other entries were rougher."}, "notes": ["r is in Voigt's notation, with x along a, y along b and z normal to both. Symmetry gives the entries that aren't listed, and all change sign in the inverted crystal.", "Each largest value is over all polarisations of the light and directions of the field. The field's sense, which isn't given, is the one that makes r positive, and its parts' signs follow that.", "A field E changes the refractive index n by −n³rE/2.", "The electrons' and the ions' parts are given for the six largest entries only.", "If spin–orbit coupling, which this response leaves out, makes the real gap narrower than r²SCAN's is without it, the electrons' response is probably larger.", "Where a cation has a lone pair, as Pb, Bi and Sn can, r²SCAN can greatly overstate the polar distortion, as it did in PbTiO₃ and Sn₂P₂S₆.", "The tests that give the known error had no compound of Bi.", "The remaining notes are on the crystal's structure and ground state.", "Without spin–orbit coupling, the gap in r²SCAN+rVV10 of a compound of Pb, Bi or Po can be far wider than the real one, as it is in PbTe and Bi₂Te₃.", "With spin–orbit coupling a gap in r²SCAN+rVV10 is usually too narrow, so it needn't be nearer the real one than the gap without."], "structure": {"cell": {"a": 6.931, "b": 7.632, "c": 10.211, "beta": 91.35}, "sites": [["K", "2a", 0.1958, 0, 0.4968], ["Bi", "2a", 0.2898, 0.763, 0.9788], ["P", "2a", 0.1898, 0.2887, 0.8215], ["P", "2a", 0.3017, 0.5095, 0.6975], ["Se", "2a", 0.0777, 0.6939, 0.2652], ["Se", "2a", 0.0853, 0.7149, 0.7261], ["Se", "2a", 0.1463, 0.41, 0.0177], ["Se", "2a", 0.3353, 0.4206, 0.5021], ["Se", "2a", 0.4268, 0.0945, 0.8228], ["Se", "2a", 0.4373, 0.1003, 0.1904]], "relaxed_in": "r²SCAN+rVV10", "starting_structure": "a measured one from the Crystallography Open Database"}, "values": {"largest_r_pm_per_V": 27.4, "largest_n3r_pm_per_V": 635, "largest_n3r_over_the_permittivity_along_the_field_pm_per_V": 22.2, "of_the_largest_r": {"light_polarised": "along b", "field": "along b", "electrons_part_pm_per_V": 4.3, "ions_part_pm_per_V": 23.1, "clamped_permittivity_along_the_field": 29.1, "vibrations_that_give_most": [{"frequency_cm-1": 25, "part_pm_per_V": 11.8, "kinetic_energy": "84% on Bi and 12% on Se"}, {"frequency_cm-1": 48, "part_pm_per_V": 3.44, "kinetic_energy": "65% on Se and 21% on Bi"}, {"frequency_cm-1": 59, "part_pm_per_V": 2.79, "kinetic_energy": "54% on Se and 35% on Bi"}]}, "of_the_largest_n3r_over_the_permittivity": {"light_polarised": "along b", "field": "at θ = 57° from z and φ = −95° from x", "refractive_index": 2.849, "r_pm_per_V": 22.9, "electrons_part_pm_per_V": 3.59, "ions_part_pm_per_V": 19.3, "clamped_permittivity_along_the_field": 23.9, "vibrations_that_give_most": [{"frequency_cm-1": 25, "part_pm_per_V": 9.84, "kinetic_energy": "84% on Bi and 12% on Se"}, {"frequency_cm-1": 48, "part_pm_per_V": 2.87, "kinetic_energy": "65% on Se and 21% on Bi"}]}, "r_pm_per_V": {"r22": -27.4, "r12": -8.13, "r61": -7.23, "r52": 6.45, "r41": 2.49, "r43": 0.52, "r32": 0.37, "r63": 0.23}, "electrons_parts_pm_per_V": {"r22": -4.3, "r12": -0.57, "r61": -0.51, "r52": 0.44, "r41": 0.41, "r43": 0.31}, "ions_parts_pm_per_V": {"r22": -23.1, "r12": -7.57, "r61": -6.72, "r52": 6.0, "r41": 2.09, "r43": 0.21}, "refractive_indices_for_light_polarised": {"at θ = 10° from z and φ = 180° from x": 2.597, "at θ = 80° from z and φ = 0° from x": 2.719, "along b": 2.849}}, "ground_state": {"method": "r²SCAN+rVV10", "program": "dft", "energy_above_hull_meV_per_atom": 0, "magnetic_order": "none"}, "notes_on_the_results": {"notes": ["The electrons' response keeps r²SCAN's own gap, which is about 2.1 eV on its k-mesh, though a mesh can miss the band edges. The cell is clamped, as above its acoustic resonances, so the part that a piezoelectric strain adds is left out.", "The product n³r is largest for about the same light and field as r."]}, "run_times": {"this_property": ["r²SCAN DFPT Raman tensors and χ⁽²⁾ with their ground state (20 atoms, 36 k-points, 60-point k-mesh for the density and further k-points of its own for the field's response): 27 min on 16 vCPUs (Intel Xeon).", "r²SCAN+rVV10 finite-difference Γ-point phonons with their ground state (20 atoms, 36 k-points): 16 min on 16 vCPUs (Intel Xeon).", "r²SCAN DFPT permittivity and Born charges with their ground state (20 atoms, 36 k-points, further k-points of its own for the field's response): 69 s on 16 vCPUs (Intel Xeon).", "Together these used 12 vCPU-hours."]}}